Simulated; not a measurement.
{"formula": "Y6Bi2SbTe3", "space_group": "C2/m", "property": "surface energy and work function", "of": {"face": "(0 0 1)", "terminations": ["Bi, with Y at 0.72 Å beneath it as cut", "Y, with Te at 0.64 Å beneath it as cut"]}, "method": {"name": "r²SCAN+rVV10 on a slab", "program": "dft", "known_error": "In our r²SCAN tests, work functions were 0.2 eV too low on average and up to 0.7 (37 faces of 16 crystals), and five elements' mean surface energies within 21% of measurement; compounds' are untested."}, "notes": ["The surface stress is rough: in our test on one face of a metal, it went from 0.8 to 1.9 N/m with the mesh and the thickness.", "The cut breaks 9.6 Y–Te (3.11 to 3.16 Å) and 7.2 Y–Bi (3.09 to 3.10 Å) bonds per nm², for the two new faces together.", "The slab's two sides differ, so its energy and stress are their means, and any pair of numbers is in the order of the terminations.", "The slab is bare and stoichiometric. A learned potential (PET-OMat) chose its cut and starting positions, from which r²SCAN+rVV10 relaxed it, with its middle held. A reconstruction may have been missed, and no other thickness was tried.", "The values leave out spin–orbit coupling."], "structure": {"cell": {"a": 19.094, "b": 4.386, "c": 8.767, "beta": 102.92}, "sites": [["Y", "4i", 0.163, 0, 0.0829], ["Y", "4i", 0.1671, 0, 0.5818], ["Y", "4i", 0.5001, 0, 0.2408], ["Bi", "4i", 0.3335, 0, 0.6665], ["Sb", "2a", 0, 0, 0], ["Te", "2c", 0, 0, 0.5], ["Te", "4i", 0.3321, 0, 0.1663]], "relaxed_in": "r²SCAN+rVV10", "starting_structure": "a calculated one from the Alexandria database", "slab": {"atoms": 24, "thickness_A": 17.1, "surface_cell": {"a": 4.39, "b": 9.8, "gamma": 77.1}}}, "values": {"mean_surface_energy_J_per_m2": 1.21, "work_function_eV": [4.41, 3.3], "mean_tensile_surface_stress_averaged_over_directions_N_per_m": 0.9, "outer_atoms_move_out_from_slab_middle_A": [{"Bi": 0.27}, {"Y": -0.24}]}, "ground_state": {"method": "r²SCAN+rVV10", "program": "dft", "energy_above_hull_meV_per_atom": 6, "magnetic_order": "none"}, "notes_on_the_results": {"notes": ["Another cut of this face gives 1.16 J/m², as the mean of its two sides.", "Another cut of this face gives 1.17 J/m², as the mean of its two sides.", "Another cut of this face gives 1.21 J/m²."]}, "run_times": {"this_property": ["The learned potential PET-OMat, first guess at the structure, which DFT may not use (12 atoms): 10 s on 4 vCPUs (AMD EPYC).", "The learned potential PET-OMat, screening and relaxations of candidate slabs, 3 runs (at most 112 atoms): from 38 s (1 face) to 3.4 min (17 faces) on 16 vCPUs (AMD EPYC), summing to 5.1 min.", "r²SCAN+rVV10 relaxation in a fixed cell, 6 runs (cell with vacuum): from 54 s (24 atoms, 45 k-points, 5 steps) to 7.2 min (48 atoms, 20 k-points, 7 steps) on 16 vCPUs, summing to 20 min.", "r²SCAN+rVV10 single point, 10 runs: from 54 s (24 atoms, 91 k-points, cell with vacuum) to 7.5 min (48 atoms, 42 k-points, cell with vacuum) on 16 vCPUs (Intel Xeon), summing to 29 min.", "Together these used 14 vCPU-hours.", "These runs were for 6 cuts of its faces together."]}}